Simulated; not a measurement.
{"formula": "Cu9SbAs2S12", "space_group": "I-42m", "property": "phonon spectrum", "method": {"name": "harmonic phonons by finite displacements in r²SCAN", "program": "The DFT code for the forces and phonopy 4.13 for the interpolation, with our own scripts for the force constants and sums", "known_error": "In our tests on crystals that r²SCAN makes metals without moments, the entropy at 298 K was typically 2% from the measured one and at worst 13% too low (13 crystals), the highest optical frequency at Γ, without any longitudinal shift, typically 4% and at worst 14% (14), and the zone's boundary wasn't tested."}, "notes": ["The force constants are from frozen waves at 4 distinct wavevectors, on a superlattice that is at least 10 Å across. The softest waves were calculated again with more k-points.", "The electrons are smeared by 0.15 eV, which weakens any anomaly that comes from the Fermi surface.", "The sums over the modes are given whether or not the crystal survives to each temperature, and leave out anharmonicity, thermal expansion and the electrons' part.", "The k-points can move a metal's low modes far: in our tests a denser mesh raised one by half in one metal, and made a large imaginary one real in another.", "An instability that the Fermi surface causes between the calculated wavevectors could be missed, as could a weak one to a uniform strain.", "The Debye temperature is that of a Debye spectrum with the same mean frequency, and can lie far from the usual one, which rests on the sound waves.", "The dispersion's lines are in the reciprocal axes of the conventional cell, and run from Γ up to the wave that doubles the primitive cell. A point with * is interpolated, which is least sure for the lowest branches, and can make a real mode imaginary.", "Wavevectors q are in the reciprocal axes of the conventional cell.", "The values leave out spin–orbit coupling.", "The remaining notes are on the crystal's structure and ground state.", "r²SCAN puts Cu's and Ag's filled d levels too high, so such a compound's gap is typically 0.6 to 1.1 eV too narrow, and can close."], "caution": "Some of these results are doubtful; see the notes after them.", "values": {"has_imaginary_modes": false, "highest_frequency_cm-1": 343, "optical_frequencies_at_gamma_cm-1": [52, 52, 55, 55, 70, 70, 72, 72, 75, 75, 78, 79, 87, 87, 88, 91, 91, 94, 100, 100, 106, 106, 107, 107, 145, 145, 146, 156, 157, 157, 159, 159, 166, 235, 235, 235, 237, 245, 253, 253, 255, 255, 260, 264, 264, 269, 269, 275, 275, 279, 281, 284, 295, 295, 296, 298, 304, 306, 306, 309, 316, 316, 320, 321, 321, 321, 325, 340, 343], "frequencies_at_zone_boundary_cm-1": {"q = (0, 0, 1)": [31, 31, 32, 32, 49, 51, 62, 62, 70, 70, 74, 74, 75, 75, 75, 84, 85, 85, 86, 92, 101, 101, 102, 105, 105, 106, 128, 131, 145, 145, 157, 157, 159, 159, 160, 166, 235, 235, 236, 238, 240, 253, 253, 254, 254, 263, 263, 268, 270, 270, 274, 275, 275, 284, 285, 292, 295, 298, 299, 304, 305, 307, 307, 314, 314, 320, 322, 322, 322, 331, 336, 343], "q = (1/2, 1/2, 0)": [57, 60, 62, 62, 62, 63, 67, 68, 68, 68, 70, 73, 73, 74, 76, 77, 78, 81, 82, 84, 84, 92, 101, 105, 136, 136, 139, 139, 143, 143, 148, 149, 149, 149, 157, 158, 238, 238, 241, 245, 251, 254, 254, 254, 254, 258, 258, 263, 263, 265, 266, 269, 277, 281, 289, 291, 295, 298, 301, 301, 301, 306, 313, 318, 318, 327, 327, 329, 330, 330, 332, 340], "q = (1/2, 0, 1/2)": [65, 65, 66, 67, 70, 70, 70, 71, 72, 73, 76, 77, 82, 84, 85, 89, 91, 97, 100, 100, 103, 103, 113, 113, 125, 126, 130, 135, 139, 142, 149, 149, 153, 154, 160, 160, 236, 238, 242, 254, 259, 260, 261, 264, 264, 268, 270, 271, 272, 274, 275, 278, 280, 280, 281, 283, 285, 286, 289, 289, 296, 299, 300, 312, 313, 319, 324, 325, 337, 338, 340, 342]}, "dispersion_cm-1": {"(ζ, 0, 0)": {"ζ = 0": [0, 0, 0, 52, 52, 55, 55, 70, 70, 72, 72, 75, 75, 78, 79, 87, 87, 88, 91, 91, 94, 100, 100, 106, 106, 107, 107, 145, 145, 146, 156, 157, 157, 159, 159, 166, 235, 235, 235, 237, 245, 253, 253, 255, 255, 260, 264, 264, 269, 269, 275, 275, 279, 281, 284, 295, 295, 296, 298, 303, 306, 306, 309, 316, 316, 320, 321, 321, 321, 325, 340, 343], "ζ = 1/2*": [65, 65, 66, 67, 69, 70, 70, 71, 72, 74, 76, 76, 83, 83, 85, 90, 91, 97, 100, 101, 103, 103, 113, 113, 125, 127, 129, 137, 137, 143, 149, 150, 153, 153, 159, 160, 236, 238, 242, 254, 259, 260, 261, 264, 264, 268, 270, 272, 272, 273, 275, 278, 280, 280, 282, 282, 285, 286, 289, 289, 296, 299, 300, 312, 313, 319, 324, 325, 337, 338, 340, 342], "ζ = 1": [31, 31, 32, 32, 49, 51, 62, 62, 70, 70, 74, 74, 75, 75, 75, 84, 85, 85, 86, 92, 101, 101, 102, 105, 105, 106, 128, 131, 145, 145, 157, 157, 159, 159, 160, 166, 235, 235, 236, 238, 240, 253, 253, 254, 254, 263, 263, 268, 270, 270, 274, 275, 275, 284, 285, 292, 295, 298, 299, 304, 305, 307, 307, 314, 314, 320, 322, 322, 322, 331, 336, 343]}, "(ζ, ζ, 0)": {"ζ = 0": [0, 0, 0, 52, 52, 55, 55, 70, 70, 72, 72, 75, 75, 78, 79, 87, 87, 88, 91, 91, 94, 100, 100, 106, 106, 107, 107, 145, 145, 146, 156, 157, 157, 159, 159, 166, 235, 235, 235, 237, 245, 253, 253, 255, 255, 260, 264, 264, 269, 269, 275, 275, 279, 281, 284, 295, 295, 296, 298, 303, 306, 306, 309, 316, 316, 320, 321, 321, 321, 325, 340, 343], "ζ = 1/4*": [48, 57, 58, 59, 59, 61, 71, 74, 76, 76, 76, 77, 77, 79, 80, 86, 88, 91, 95, 95, 97, 100, 101, 104, 110, 128, 129, 141, 142, 144, 151, 153, 155, 155, 157, 162, 236, 239, 241, 243, 249, 255, 256, 259, 260, 263, 265, 268, 270, 270, 272, 278, 280, 282, 285, 286, 287, 289, 296, 297, 299, 302, 304, 318, 320, 322, 324, 329, 329, 332, 336, 341], "ζ = 1/2": [57, 60, 62, 62, 62, 63, 67, 68, 68, 68, 70, 73, 73, 74, 76, 77, 78, 81, 82, 84, 84, 92, 101, 105, 136, 136, 139, 139, 143, 143, 148, 149, 149, 149, 157, 158, 238, 238, 241, 245, 251, 254, 254, 254, 254, 258, 258, 263, 263, 265, 266, 269, 277, 281, 289, 291, 295, 298, 301, 301, 301, 306, 313, 318, 318, 327, 327, 329, 330, 330, 332, 340]}, "(0, 0, ζ)": {"ζ = 0": [0, 0, 0, 52, 52, 55, 55, 70, 70, 72, 72, 75, 75, 78, 79, 87, 87, 88, 91, 91, 94, 100, 100, 106, 106, 107, 107, 145, 145, 146, 156, 157, 157, 159, 159, 166, 235, 235, 235, 237, 245, 253, 253, 255, 255, 260, 264, 264, 269, 269, 275, 275, 279, 281, 284, 295, 295, 296, 298, 303, 306, 306, 309, 316, 316, 320, 321, 321, 321, 325, 340, 343], "ζ = 1/2*": [16, 16, 25, 44, 44, 60, 60, 70, 70, 72, 73, 73, 75, 75, 76, 82, 86, 86, 87, 93, 100, 101, 101, 105, 105, 106, 116, 140, 145, 145, 157, 157, 158, 159, 159, 166, 235, 235, 236, 238, 242, 253, 253, 255, 255, 263, 263, 265, 270, 270, 274, 275, 275, 284, 286, 291, 295, 298, 298, 304, 306, 306, 307, 315, 315, 320, 321, 322, 322, 328, 338, 343], "ζ = 1": [31, 31, 32, 32, 49, 51, 62, 62, 70, 70, 74, 74, 75, 75, 75, 84, 85, 85, 86, 92, 101, 101, 102, 105, 105, 106, 128, 131, 145, 145, 157, 157, 159, 159, 160, 166, 235, 235, 236, 238, 240, 253, 253, 254, 254, 263, 263, 268, 270, 270, 274, 275, 275, 284, 285, 292, 295, 298, 299, 304, 305, 307, 307, 314, 314, 320, 322, 322, 322, 331, 336, 343]}}, "density_of_states": {"bin_width_cm-1": 20, "percent_of_modes": [0, 0, 3, 16, 9, 6, 4, 10, 1, 0, 0, 3, 8, 13, 10, 7, 8, 1]}, "mean_frequency_cm-1": 193, "mean_frequency_by_element_cm-1": {"Cu": 119, "Sb": 142, "As": 188, "S": 254}, "debye_temperature_of_the_mean_frequency_K": 370, "widest_gap_cm-1": 69, "branch_groups": [{"branches": 36, "range_cm-1": [0, 166], "kinetic_energy_percent": {"Cu": 66, "S": 16, "As": 11}}, {"branches": 36, "range_cm-1": [235, 343], "kinetic_energy_percent": {"S": 84}}], "zero_point_energy_meV_per_atom": 35.9, "vibrational_free_energy_meV_per_atom": {"50 K": 35, "100 K": 31, "200 K": 14, "298 K": -15, "600 K": -143, "1000 K": -373}, "vibrational_entropy_J_per_K_mol_atoms": {"50 K": 3.8, "100 K": 10.9, "200 K": 23.2, "298 K": 31.9, "600 K": 48.5, "1000 K": 61.1}, "isochoric_heat_capacity_J_per_K_mol_atoms": {"50 K": 7.0, "100 K": 14.0, "200 K": 20.8, "298 K": 22.9, "600 K": 24.4, "1000 K": 24.7}, "isochoric_specific_heat_at_298_K_J_per_g_K": 0.447, "mean_on_site_force_constant_N_per_m": {"Cu": 67, "Sb": 212, "As": 198, "S": 133}, "rms_displacement_along_one_axis_at_298_K_Å": {"Cu": 0.122, "Sb": 0.089, "As": 0.084, "S": 0.096}, "rms_displacement_along_one_axis_at_0_K_Å": {"Cu": 0.053, "Sb": 0.037, "As": 0.04, "S": 0.051}, "rms_displacement_by_axis_at_298_K_Å": {"Cu": {"c": 0.121, "perpendicular to c": 0.122}, "Sb": {"c": 0.086, "perpendicular to c": 0.091}, "As": {"c": 0.084, "perpendicular to c": 0.084}, "S": {"c": 0.097, "perpendicular to c": 0.096}}}, "structure": {"cell": {"a": 5.295, "c": 31.734}, "sites": [["Cu", "2a", 0, 0, 0], ["Cu", "4d", 0, 0.5, 0.25], ["Cu", "4e", 0, 0, 0.3316], ["Cu", "8h", 0, 0.5, 0.0864], ["Sb", "2b", 0, 0, 0.5], ["As", "4e", 0, 0, 0.1679], ["S", "8i", 0.2394, 0.2394, 0.0452], ["S", "8i", 0.2461, 0.2461, 0.2094], ["S", "8i", 0.2514, 0.2514, 0.3732]], "relaxed_in": "r²SCAN", "starting_structure": "a calculated one from the Materials Project"}, "ground_state": {"method": "r²SCAN", "program": "dft", "energy_above_hull_meV_per_atom": 22, "magnetic_order": "none"}, "notes_on_the_results": {"notes": ["The zone's boundary is listed only where a wave doubles the cell. The softest mode there has 52% of its kinetic energy on Cu, 30% on S and 15% on As, and moves the atoms mostly perpendicular to c.", "It's calculated as a metal, without LO–TO splitting, so if the real crystal has a gap, the top of each band of modes may be too low."]}, "run_times": {"this_property": ["r²SCAN single point, 108 runs: from 27 s (24 atoms, 200 k-points) to 8.8 min (48 atoms, 400 k-points) on 16 vCPUs (AMD EPYC), summing to 4.3 h.", "phonopy, phonon spectrum and thermal properties from given force constants (24 atoms): 2 s on 4 vCPUs (AMD EPYC).", "phonopy, phonon density of states from given force constants (24 atoms): 1 s on 4 vCPUs (AMD EPYC).", "phonopy, phonon dispersion from given force constants (24 atoms): 2 s on 4 vCPUs (AMD EPYC).", "Together these used 69 vCPU-hours."]}}